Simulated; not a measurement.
{"formula": "Ba3AgAu", "space_group": "P-1", "property": "plasma frequency and Fermi velocity", "method": {"name": "r²SCAN", "program": "The DFT code and BoltzTraP2 26.3.1", "known_error": "In our tests on 28 metals, its plasma frequencies missed the measured ones by 13% in the median and were mostly too high, most of all in the magnets Fe and FeSn, at 1.7 and 2.6 times the measured."}, "notes": ["BoltzTraP2 interpolated the bands from 1977 irreducible k-points. The sums over the Fermi surface are at 300 K, without spin–orbit coupling. The plasma frequency is Drude's, unscreened. All electrons are taken to have one mean free path λ, which isn't calculated. Correlations that make electrons heavier are left out."], "caution": "The crystal's structure or ground state is in some doubt; see the notes after the results.", "values": {"plasma_frequency_eV": 2.3, "rms_fermi_velocity_1e5_m_per_s": 3.09, "resistivity_times_mean_free_path_1e-16_ohm_m2": 30.7, "lowest_plasma_frequency_eV": 1.91, "highest_plasma_frequency_eV": 2.77, "resistivity_times_mean_free_path_along_best_axis_1e-16_ohm_m2": 21.4, "resistivity_times_mean_free_path_along_worst_axis_1e-16_ohm_m2": 43.1}, "structure": {"cell": {"a": 6.764, "b": 8.295, "c": 8.284, "alpha": 97.76, "beta": 105.68, "gamma": 106.83}, "sites": [["Ba", "2i", -0.0695, 0.4449, 0.2148], ["Ba", "2i", 0.259, 0.116, 0.893], ["Ba", "2i", 0.4294, 0.2108, 0.4621], ["Ag", "2i", 0.0677, 0.8413, 0.4878], ["Au", "2i", 0.2377, 0.8353, 0.1685]], "relaxed_in": "r²SCAN", "starting_structure": "a calculated one from the Alexandria database"}, "ground_state": {"method": "r²SCAN", "program": "dft", "energy_above_hull_meV_per_atom": 27, "magnetic_order": "none"}, "notes_on_the_results": {"notes": ["The plasma frequency is 2.77 eV at 16° from a, 2.14 at 25° from [01−1] and 1.91 at 18° from the normal to the ac plane, with a root mean square of 2.30. On their own k-mesh, these sums have 0.88 states per eV and atom at the Fermi level.", "The resistivity times λ is 21.4 × 10⁻¹⁶ Ω m² at 16° from a, 36.0 at 24° from [101] and 43.1 at 17° from the normal to the ac plane, with a harmonic mean of 30.7.", "The remaining notes are on the crystal's structure and ground state.", "The crystal's relaxation moved far from the starting structure."]}, "run_times": {"this_property": ["r²SCAN single point with band energies, 8 runs (10 atoms, 120 k-points): from 20 s (bands at 88 k-points) to 56 s (bands at 989 k-points) on 16 vCPUs, summing to 5.0 min.", "BoltzTraP2, band interpolation and Boltzmann transport, 4 runs (10 atoms, 7 bands): from 3 s (88 irreducible k-points) to 14 s (1,977 irreducible k-points) on 4 vCPUs, summing to 23 s.", "Together these used 82 vCPU-minutes."]}}